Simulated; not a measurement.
{"formula": "Fe2(O2)F5", "space_group": "Imma", "property": "effective masses", "method": {"name": "r²SCAN+U without spin–orbit coupling or phonons, as the bare bands' conductivity masses, averaged over each edge's carriers at 300 K", "program": "The DFT code and BoltzTraP2 26.3.1", "known_error": "We have no test on magnets, whose masses depend strongly on the functional and the U."}, "notes": ["A carrier's mass is the harmonic mean over directions.", "The distance to the next band is the least at one k-point, among the states within 0.1 eV of the edge.", "A density-of-states mass is that of one band with both spins which would hold as many carriers.", "The moments are held in their order, which a real crystal may have lost at 300 K. Another order, even of nearly the same energy, can halve or double a heavy mass.", "Values are capped at 50 mₑ. A heavier mass is only rough, and the interpolation's noise can make it far too light.", "These masses can depend strongly on the U, and with the same U two codes differed by a quarter in one of our tests. Real carriers in such a crystal may hop as small polarons, which are left out.", "Coordinates of k are in the reciprocal axes of the conventional cell.", "The remaining notes are on the crystal's structure and ground state.", "In our tests on five chlorides and bromides, the gap in r²SCAN with a U was up to 1.5 eV too narrow. We have tested no fluoride, whose gap may be several eV too narrow.", "r²SCAN+U can choose the wrong magnetic order, or give one to a crystal that really has none."], "caution": "Some of these results are doubtful; see the notes after them.", "structure": {"cell": {"a": 7.536, "b": 11.192, "c": 5.508}, "sites": [["Fe", "4a", 0, 0, 0], ["Fe", "4c", 0.25, 0.25, 0.25], ["O", "8h", 0, 0.0345, 0.5872], ["F", "4e", 0, 0.25, 0.3627], ["F", "16j", 0.1804, 0.1254, 0.0262]], "relaxed_in": "r²SCAN+U (U = 2.5 eV on Fe)", "starting_structure": "a calculated one from the Alexandria database"}, "values": {"electron_mass_mₑ": 0.54, "electron_masses_by_direction_mₑ": {"along c": 0.18, "along b": "over 50", "along a": "over 50"}, "electron_density_of_states_mass_mₑ": 4.2, "effective_density_of_conduction_states_at_300_K_per_cm3": 2.1e+20, "conduction_bottom_at": "near k = (0, 0, 0.5)", "distance_to_the_next_conduction_band_of_its_spin_eV": 0.0, "distance_to_the_conduction_bottom_of_the_other_spin_eV": 0.18, "hole_mass_mₑ": 0.51, "hole_masses_by_direction_mₑ": {"along c": 0.17, "along b": "over 50", "along a": "over 50"}, "hole_density_of_states_mass_mₑ": 4.2, "effective_density_of_valence_states_at_300_K_per_cm3": 2.2e+20, "valence_top_at": "near k = (0, 0, 0.5)", "distance_to_the_next_valence_band_of_its_spin_eV": 0.0, "distance_to_the_valence_top_of_the_other_spin_eV": 1.11}, "ground_state": {"method": "r²SCAN+U", "program": "dft", "energy_above_hull_meV_per_atom": 147, "magnetic_order": "ferrimagnetic"}, "notes_on_the_results": {"notes": ["Electrons, whose edge lies at a point near k = (0, 0, 0.5): 0.18 mₑ along c, 53 along b and 170 along a, with a harmonic mean of 0.54. Their density-of-states mass, that of one band with both spins which would hold as many carriers as all their valleys do, is 4.18 mₑ. At the edge's own wavevector, the next band of its spin lies 0.04 eV higher. Among the states within 0.1 eV of the edge, that vertical distance falls to zero. The other spin's edge lies about 0.18 eV higher.", "Holes, whose edge lies at a point near k = (0, 0, 0.5): 0.17 mₑ along c, 57 along b and 360 along a, with a harmonic mean of 0.51. Their density-of-states mass, that of one band with both spins which would hold as many carriers as all their valleys do, is 4.23 mₑ. At the edge's own wavevector, the next band of its spin lies 0.06 eV lower. Among the states within 0.1 eV of the edge, that vertical distance falls to zero. The other spin's edge lies about 1.11 eV lower.", "The gap of these bands, 0.50 eV, is well under HSE06's, 0.85, but HSE06 can overstate the gaps of such compounds, so either may be the nearer.", "The real crystal may be a metal, without these band edges.", "The remaining notes are on the crystal's structure and ground state.", "The crystal holds O₂ or O₃ units that are hardly reduced. They gain from oxygen's fitted energy without having reacted, so it looks more stable than it is."]}, "run_times": {"this_property": ["r²SCAN+U single point with band energies, 6 runs (18 atoms, 192 k-points, spin-polarised): from 19 s (bands at 54 k-points) to 45 s (bands at 320 k-points) on 16 vCPUs (AMD EPYC), summing to 3.4 min.", "BoltzTraP2, band interpolation and Boltzmann transport (18 atoms, 10 bands, 644 irreducible k-points): 33 s on 4 vCPUs (AMD EPYC).", "Together these used 57 vCPU-minutes."]}}